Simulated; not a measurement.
{"formula": "Rb2Ag2SrCl6", "space_group": "C2/m", "property": "band gap", "method": {"name": "HSE06, without phonons or spin–orbit coupling, but for the values that name the coupling", "program": "dft"}, "notes": ["Coordinates of k are in the reciprocal axes of the conventional cell."], "values": {"band_gap_eV": 4.37, "gap_type": "indirect", "valence_top_at": "zone-boundary point k = (0, 0, 0.5)", "conduction_bottom_at": "Γ", "least_direct_gap_eV": 4.46, "least_direct_gap_at": "Γ", "band_gap_with_spin_orbit_eV": 4.35}, "structure": {"cell": {"a": 13.964, "b": 7.434, "c": 7.32, "beta": 118.1}, "sites": [["Rb", "4i", 0.2411, 0, 0.6865], ["Ag", "4i", 0.4253, 0, 0.2884], ["Sr", "2a", 0, 0, 0], ["Cl", "4i", 0.2271, 0, 0.1183], ["Cl", "8j", 0.0632, 0.2578, 0.3255]], "relaxed_in": "r²SCAN+rVV10", "starting_structure": "a calculated one from the Alexandria database"}, "ground_state": {"method": "r²SCAN+rVV10", "program": "dft", "energy_above_hull_meV_per_atom": 76, "band_gap_eV": 3.4, "magnetic_order": "none"}, "notes_on_the_results": {"notes": ["The gap with spin–orbit coupling is HSE06's, less the 0.02 eV that the coupling takes from the gap in r²SCAN on this structure."], "on_the_method": {"known_error": "In our tests on ten ionic halides to which it gave 4 to 6 eV, HSE06 was 1.1 to 2.6 eV narrower than the measured band gap."}}, "run_times": {"this_property": ["HSE06 single point with band energies (11 atoms, 16 k-points, bands at 3 k-points): 21 s on 16 vCPUs (Intel Xeon).", "r²SCAN single point, 2 runs (11 atoms): 14 s (30 k-points) and 27 s (120 k-points) on 4 vCPUs (Intel Xeon).", "r²SCAN single point with band energies (11 atoms, 30 k-points, bands at 81 k-points): 21 s on 16 vCPUs (Intel Xeon).", "r²SCAN single point with band energies (11 atoms, 30 k-points, bands at 20 k-points): 17 s on 4 vCPUs (Intel Xeon).", "r²SCAN+SOC single point with band energies (11 atoms, 30 k-points, with a search for the band edges over many further k-points): 24 s on 16 vCPUs (Intel Xeon).", "Together these used 21 vCPU-minutes.", "Of these, the runs added for a study of the band edges with spin–orbit coupling (methods run: r²SCAN, r²SCAN+SOC) used 16 vCPU-minutes.", "A calculation may also rest on runs that weren't added for it."]}}